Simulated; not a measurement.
{"formula": "TbN", "space_group": "Fm-3m", "property": "relaxed structure and ground state", "method": {"name": "BLYP", "program": "our DFT code", "in_general": "The crystal is relaxed with density functional theory in our DFT code, a plane-wave PAW code, using BLYP, a GGA functional, with spin. DFT starts from a learned potential's guess (PET-MAD or PET-OMat) where that lies near the starting structure, and from the starting structure too where the guess goes far. A few collinear magnetic orders are tried wherever a moment survives, and the relaxation keeps the starting symmetry unless such an order lowers it. All this is at 0 K, for perfectly ordered crystals, without zero-point energy, spin–orbit coupling, a Hubbard U or long-range dispersion forces.", "caveats": ["Holding 4f in the core can leave false steps in formation energy against La and Lu, which keep it in the valence. We haven't measured them in BLYP. A frozen 4f shell overstates the lanthanides' contraction. In our r²SCAN tests against measured cells, insulators' volumes were typically 2% too large with Pr or Nd and 1 to 2% too small with Dy to Tm, against 0.5% too large with Y, La or Lu.", "Our PAW files hold the 4f electrons of Tb in the core, as those of a trivalent ion, so its 4f moments and levels are left out unless a method treats that shell by name."]}, "notes": ["Tb is calculated as trivalent, with its 4f electrons held in the core, so their moment and levels are left out. Its PAW file is pslibrary's, regenerated by Quantum ESPRESSO 7.5's atomic code with an added f projector that was set by agreement with VASP.", "Holding 4f in the core can leave false steps in formation energy against La and Lu, which keep it in the valence. We haven't measured them in BLYP. A frozen 4f shell overstates the lanthanides' contraction. In our r²SCAN tests against measured cells, insulators' volumes were typically 2% too large with Pr or Nd and 1 to 2% too small with Dy to Tm, against 0.5% too large with Y, La or Lu."], "structure": {"cell": {"a": 5.002}, "sites": [["Tb", "4a", 0, 0, 0], ["N", "4b", 0.5, 0.5, 0.5]], "relaxed_in": "BLYP", "starting_structure": "a measured one from the Crystallography Open Database", "before_relaxation": {"space_group": "Fm-3m", "cell": {"a": 4.933}, "sites": [["Tb", "4a", 0, 0, 0], ["N", "4b", 0.5, 0.5, 0.5]]}}, "values": {"volume_Å3_per_atom": 15.65, "density_g_per_cm3": 9.18, "formation_energy_eV_per_atom": -1.638, "band_gap_eV": 0.18, "least_direct_gap_eV": 0.51, "magnetic_order_without_4f_moments": "none"}, "measured": ["Measured at an unlisted temperature: a = 4.933 Å (Wyckoff, Crystal Structures, volume 1, 1963; COD 9008735). The relaxed volume is 4.3% larger."], "notes_on_the_results": {"notes": ["Relaxed TbN: space group Fm-3m, 2 atoms in the primitive cell, 15.65 Å³ per atom, 9.18 g/cm³", "Neighbours: Tb has 6 N at 2.50 Å and 12 Tb at 3.54 Å [TbN₆ octahedron]. N has 6 Tb at 2.50 Å.", "Formation energy: −1.638 eV per atom, from hcp Tb (space group P6_3/mmc) and N₂ molecules.", "Magnetism: no moments survive from a start with parallel spins. Tb's 4f moment is left out, since its 4f electrons are held in the core.", "Band gap (BLYP): 0.18 eV, indirect, from Γ to X. The least direct gap is 0.51 eV, at X."]}, "run_times": {"this_calculation": ["Our DFT code, BLYP single point, 5 runs (2 atoms): from 2 s (7×7×7 k-mesh, spin-polarised) to 3 s (11×11×11 k-mesh) on 4 vCPUs, summing to 12 s.", "Our DFT code, BLYP relaxation (2 atoms, 9×9×9 k-mesh, 6 steps): 8 s on 4 vCPUs (Intel Xeon).", "Our DFT code, BLYP single point with band energies, 2 runs (2 atoms, 9×9×9 k-mesh): 1 s (bands at 13 k-points) and 2 s (bands at 133 k-points) on 4 vCPUs (AMD EPYC).", "Together these used 92 vCPU-seconds."]}}